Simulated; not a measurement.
{"formula": "Sc2(CN2)3", "space_group": "R-3c", "property": "phonon spectrum", "method": {"name": "harmonic phonons by finite displacements in r²SCAN", "program": "The DFT code for the forces and phonopy 4.13 for the interpolation, with our own scripts for the force constants and sums", "known_error": "In our tests of r²SCAN on insulators without moments, the highest optical frequency at Γ, without any longitudinal shift, was typically 1.3% from the measured one (91 crystals) and the entropy at 298 K 1.2% (62), with nine in ten within about 6 and 4%, but one soft polar mode was 30% too low."}, "notes": ["The force constants are from frozen waves at 4 distinct wavevectors, on a superlattice that is at least 11 Å across.", "The LO–TO splitting is from Born charges and ε∞ found by perturbation theory with r²SCAN.", "The sums over the modes are given whether or not the crystal survives to each temperature, and leave out anharmonicity and thermal expansion.", "An instability between the calculated wavevectors could be missed, as could a weak one to a uniform strain.", "The Debye temperature is that of a Debye spectrum with the same mean frequency, and can lie far from the usual one, which rests on the sound waves.", "The dispersion's lines are in the reciprocal axes of the conventional cell, and run from Γ up to the wave that doubles the primitive cell. A point with * is interpolated, which is least sure for the lowest branches, and can make a real mode imaginary. At ζ = 0 the longitudinal modes have their shift for that direction.", "Wavevectors q are in the reciprocal axes of the conventional cell.", "The remaining notes are on the crystal's structure and ground state.", "The gap in r²SCAN is typically 20 to 30% too narrow, by our tests."], "structure": {"cell": {"a": 5.958, "c": 28.96}, "sites": [["Sc", "12c", 0, 0, 0.1649], ["C", "18e", 0.3026, 0, 0.25], ["N", "36f", 0.0011, 0.4021, 0.957]], "relaxed_in": "r²SCAN", "starting_structure": "a calculated one from the Materials Project"}, "values": {"has_imaginary_modes": false, "highest_frequency_cm-1": 2275, "optical_frequencies_at_gamma_cm-1": [76, 76, 130, 134, 140, 140, 173, 174, 192, 192, 197, 206, 210, 210, 245, 245, 262, 262, 285, 285, 309, 309, 328, 328, 331, 338, 338, 352, 352, 361, 369, 369, 371, 371, 371, 377, 410, 432, 468, 634, 634, 635, 635, 638, 646, 679, 679, 680, 680, 698, 709, 1362, 1362, 1372, 1375, 1375, 1384, 2057, 2057, 2060, 2060, 2082, 2275], "frequencies_at_zone_boundary_cm-1": {"q = (0, 0, 3/2)": [51, 51, 51, 51, 127, 127, 160, 160, 160, 160, 173, 173, 197, 197, 226, 226, 241, 241, 241, 241, 283, 283, 283, 283, 315, 315, 315, 315, 343, 343, 343, 343, 364, 364, 364, 364, 367, 367, 450, 450, 490, 490, 635, 635, 635, 635, 642, 642, 679, 679, 679, 679, 704, 704, 1369, 1369, 1369, 1369, 1378, 1378, 2058, 2058, 2058, 2058, 2273, 2273], "q = (0, 1/2, 1)": [65, 68, 118, 124, 134, 154, 161, 162, 166, 169, 170, 172, 189, 191, 198, 206, 207, 209, 223, 227, 278, 295, 308, 316, 318, 325, 330, 334, 338, 343, 343, 350, 352, 360, 363, 363, 369, 382, 415, 438, 441, 463, 629, 630, 642, 643, 643, 647, 680, 682, 684, 685, 704, 705, 1364, 1370, 1371, 1371, 1372, 1379, 2066, 2068, 2091, 2110, 2117, 2167], "q = (1/2, 0, 1/2)": [68, 68, 108, 108, 140, 140, 157, 157, 177, 177, 182, 182, 188, 188, 199, 199, 205, 205, 246, 246, 271, 271, 293, 293, 322, 322, 337, 337, 341, 341, 350, 350, 356, 356, 367, 367, 380, 380, 428, 428, 454, 454, 630, 630, 642, 642, 645, 645, 681, 681, 685, 685, 708, 708, 1364, 1364, 1371, 1371, 1378, 1378, 2067, 2067, 2079, 2079, 2156, 2156]}, "dispersion_cm-1": {"(ζ, 0, 0)": {"ζ = 0": [0, 0, 0, 76, 76, 130, 134, 140, 140, 173, 174, 192, 192, 197, 206, 210, 212, 245, 245, 262, 263, 285, 304, 309, 309, 328, 328, 331, 338, 352, 352, 355, 361, 369, 371, 371, 371, 377, 410, 432, 457, 468, 634, 634, 635, 638, 646, 651, 679, 680, 680, 698, 704, 709, 1362, 1362, 1372, 1375, 1375, 1384, 2057, 2057, 2060, 2082, 2085, 2275], "ζ = 3/4*": [50, 75, 92, 102, 119, 131, 148, 156, 164, 166, 169, 177, 187, 195, 203, 220, 228, 229, 238, 260, 266, 282, 290, 297, 319, 323, 324, 325, 341, 344, 348, 349, 360, 361, 366, 369, 370, 373, 441, 448, 449, 468, 632, 633, 640, 641, 642, 644, 680, 681, 681, 685, 702, 707, 1365, 1367, 1371, 1373, 1375, 1377, 2058, 2063, 2065, 2082, 2181, 2227], "ζ = 3/2": [65, 68, 118, 124, 134, 154, 161, 162, 166, 169, 170, 172, 189, 191, 198, 206, 207, 209, 223, 227, 278, 295, 308, 316, 318, 325, 330, 334, 338, 343, 343, 350, 352, 360, 363, 363, 369, 382, 415, 438, 441, 463, 629, 630, 642, 643, 643, 647, 680, 682, 684, 685, 704, 705, 1364, 1370, 1371, 1371, 1372, 1379, 2066, 2068, 2091, 2110, 2117, 2167]}, "(ζ, ζ, 0)": {"ζ = 0": [0, 0, 0, 76, 76, 130, 134, 140, 140, 173, 174, 192, 192, 197, 206, 210, 212, 245, 245, 262, 263, 285, 304, 309, 309, 328, 328, 331, 338, 352, 352, 355, 361, 369, 371, 371, 371, 377, 410, 432, 457, 468, 634, 634, 635, 638, 646, 651, 679, 680, 680, 698, 704, 709, 1362, 1362, 1372, 1375, 1375, 1384, 2057, 2057, 2060, 2082, 2085, 2275], "ζ = 1/3*": [105, 111, 113, 114, 140, 143, 149, 151, 151, 160, 168, 173, 187, 190, 197, 206, 212, 222, 232, 243, 270, 273, 302, 310, 318, 324, 325, 335, 338, 345, 347, 354, 354, 360, 361, 372, 374, 383, 431, 438, 441, 448, 628, 628, 643, 643, 645, 645, 683, 683, 683, 684, 706, 707, 1364, 1367, 1368, 1374, 1376, 1379, 2064, 2068, 2097, 2102, 2136, 2138], "ζ = 1/2": [65, 68, 118, 124, 134, 154, 161, 162, 166, 169, 170, 172, 189, 191, 198, 206, 207, 209, 223, 227, 278, 295, 308, 316, 318, 325, 330, 334, 338, 343, 343, 350, 352, 360, 363, 363, 369, 382, 415, 438, 441, 463, 629, 630, 642, 643, 643, 647, 680, 682, 684, 685, 704, 705, 1364, 1370, 1371, 1371, 1372, 1379, 2066, 2068, 2091, 2110, 2117, 2167]}, "(0, 0, ζ)": {"ζ = 0": [0, 0, 0, 76, 76, 130, 134, 140, 140, 173, 174, 192, 192, 197, 206, 210, 210, 245, 245, 262, 262, 285, 285, 309, 309, 328, 328, 338, 338, 352, 352, 361, 369, 369, 371, 371, 371, 377, 410, 432, 463, 520, 634, 634, 635, 635, 638, 646, 679, 679, 680, 680, 698, 709, 1362, 1362, 1372, 1375, 1375, 1384, 2057, 2057, 2060, 2060, 2270, 2275], "ζ = 3/4*": [28, 28, 69, 69, 103, 129, 138, 146, 146, 175, 177, 178, 178, 195, 203, 225, 225, 248, 248, 267, 267, 289, 289, 309, 309, 313, 320, 320, 343, 343, 350, 350, 362, 364, 364, 369, 369, 374, 438, 452, 460, 513, 634, 634, 635, 635, 639, 644, 679, 679, 680, 680, 700, 707, 1364, 1364, 1373, 1373, 1374, 1382, 2057, 2057, 2060, 2060, 2271, 2275], "ζ = 3/2": [51, 51, 51, 51, 127, 127, 160, 160, 160, 160, 173, 173, 197, 197, 226, 226, 241, 241, 241, 241, 283, 283, 283, 283, 315, 315, 315, 315, 343, 343, 343, 343, 364, 364, 364, 364, 367, 367, 450, 450, 490, 490, 635, 635, 635, 635, 642, 642, 679, 679, 679, 679, 704, 704, 1369, 1369, 1369, 1369, 1378, 1378, 2058, 2058, 2058, 2058, 2273, 2273]}}, "density_of_states": {"bin_width_cm-1": 200, "percent_of_modes": [22, 35, 6, 18, 0, 0, 9, 0, 0, 0, 8, 1]}, "mean_frequency_cm-1": 605, "mean_frequency_by_element_cm-1": {"Sc": 260, "C": 868, "N": 589}, "debye_temperature_of_the_mean_frequency_K": 1161, "widest_gap_cm-1": 673, "branch_groups": [{"branches": 38, "range_cm-1": [0, 385], "kinetic_energy_percent": {"N": 56, "Sc": 29, "C": 14}}, {"branches": 4, "range_cm-1": [407, 520], "kinetic_energy_percent": {"N": 57, "C": 24, "Sc": 19}}, {"branches": 6, "range_cm-1": [628, 651], "kinetic_energy_percent": {"C": 63, "N": 37}}, {"branches": 6, "range_cm-1": [679, 709], "kinetic_energy_percent": {"C": 58, "N": 42}}, {"branches": 6, "range_cm-1": [1362, 1384], "kinetic_energy_percent": {"N": 100}}, {"branches": 6, "range_cm-1": [2057, 2275], "kinetic_energy_percent": {"C": 72, "N": 28}}], "zero_point_energy_meV_per_atom": 112.6, "vibrational_free_energy_meV_per_atom": {"50 K": 112, "100 K": 111, "200 K": 104, "298 K": 91, "600 K": 21, "1000 K": -121}, "vibrational_entropy_J_per_K_mol_atoms": {"50 K": 0.8, "100 K": 3.5, "200 K": 10.0, "298 K": 15.7, "600 K": 28.4, "1000 K": 39.4}, "isochoric_heat_capacity_J_per_K_mol_atoms": {"50 K": 2.0, "100 K": 6.3, "200 K": 12.5, "298 K": 15.9, "600 K": 20.3, "1000 K": 22.6}, "isochoric_specific_heat_at_298_K_J_per_g_K": 0.831, "mean_on_site_force_constant_N_per_m": {"Sc": 217, "C": 897, "N": 524}, "rms_displacement_along_one_axis_at_298_K_Å": {"Sc": 0.084, "C": 0.094, "N": 0.108}, "rms_displacement_along_one_axis_at_0_K_Å": {"Sc": 0.044, "C": 0.058, "N": 0.064}, "rms_displacement_by_axis_at_298_K_Å": {"Sc": {"c": 0.071, "perpendicular to c": 0.089}, "C": {"c": 0.077, "perpendicular to c": 0.101}, "N": {"c": 0.082, "perpendicular to c": 0.119}}}, "ground_state": {"method": "r²SCAN", "program": "dft", "energy_above_hull_meV_per_atom": 0, "magnetic_order": "none"}, "notes_on_the_results": {"notes": ["The optical frequencies at Γ are without the shift of the longitudinal modes, which takes none above the highest.", "The zone's boundary is listed only where a wave doubles the cell. The softest mode there has 45% of its kinetic energy on Sc, 44% on N and 11% on C, and moves the atoms mostly perpendicular to c."]}, "run_times": {"this_property": ["r²SCAN single point, 13 runs (22 atoms, 32 k-points): 11 to 23 s each on 4 vCPUs (AMD EPYC), summing to 4.4 min.", "r²SCAN single point, 40 runs (44 atoms, 16 k-points): 7 to 32 s each on 16 vCPUs, summing to 9.7 min.", "r²SCAN DFPT permittivity and Born charges with their ground state (22 atoms, 32 k-points, further k-points of its own for the field's response): 14 s on 16 vCPUs (AMD EPYC).", "phonopy, phonon spectrum and thermal properties from given force constants (22 atoms): 16 s on 4 vCPUs (Intel Xeon).", "phonopy, phonon density of states from given force constants (22 atoms): 6 s on 4 vCPUs (Intel Xeon).", "phonopy, phonon dispersion from given force constants (22 atoms): 2 s on 4 vCPUs (Intel Xeon).", "Together these used 3.0 vCPU-hours."]}}